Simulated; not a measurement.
{"formula": "Cs2VF4", "space_group": "I4/mmm", "property": "altermagnetism and spin splitting", "method": {"name": "r²SCAN+U (U = 1 eV on V)", "program": "dft", "known_error": "Its classing of a given order agreed with a second analysis for all 137 antiferromagnets in our tests, so it is as sure as the calculated order and structure."}, "notes": ["In the calculated order, spins are opposed in all of the V–V pairs at 4.27 Å and in none at 6.04 Å. The real crystal's pattern can be another.", "The remaining notes are on the crystal's structure and ground state.", "In our tests on five chlorides and bromides, the gap in r²SCAN with a U was up to 1.5 eV too narrow. We have tested no fluoride, whose gap may be several eV too narrow.", "r²SCAN+U can choose the wrong magnetic order, or give one to a crystal that really has none."], "values": {"is_altermagnet": false, "largest_spin_moment_within_a_sphere_μB": 2.27}, "structure": {"cell": {"a": 4.27, "c": 14.757}, "sites": [["Cs", "4e", 0, 0, 0.3514], ["V", "2a", 0, 0, 0], ["F", "4c", 0, 0.5, 0], ["F", "4e", 0, 0, 0.1411]], "relaxed_in": "r²SCAN+U (U = 1 eV on V)", "starting_structure": "a calculated one from the Alexandria database"}, "ground_state": {"method": "r²SCAN+U", "program": "dft", "energy_above_hull_meV_per_atom": 0, "magnetic_order": "antiferromagnetic"}, "notes_on_the_results": {"notes": ["It isn't an altermagnet, since a translation takes one spin's atoms to the other's, which makes the two spins' bands the same at every k-point. None of the orders that were searched is one."]}}